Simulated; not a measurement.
{"property": "how strain changes a hop's barrier", "host": "θ-Al2O3", "formula": "Al2O3", "defect": "an interstitial Pt", "symbol": "Pt_i", "method": "Plane-wave PAW DFT, in a supercell of 190 sites with one k-point away from Γ, Gaussian smearing of 0.01 eV and no symmetry, at 0 K and without vibrations, dispersion or spin–orbit coupling. The starts are the lowest form and the highest saddle of the lowest path for long-range travel that a search with elastic bands had found in r²SCAN, without strain and with an older build. r²SCAN relaxed the atoms to 0.005 eV/Å without strain, and to 0.01 at each strain of the series. The saddle, to twice those forces, came from a minimum-mode search that tested its curvature and order once but not its ends, and was mostly followed by relaxations across that mode and our own Newton steps along it. HSE06 and PBEsol each moved the atoms again, without strain. Each method has its own lattice and elastic constants, and its cutoff's middle is 570 eV in r²SCAN, 510 eV in HSE06 and 510 eV in PBEsol. Each relaxed cell was searched for lower electronic states. A strained one starts from the unstrained structure and magnetic order, so another form may come lower under strain. Dipoles come from the stress less the perfect supercell's, averaged over the defect's own symmetry. Charged formation energies have Kumagai and Oba's correction, with r²SCAN's static permittivity and its slope in the strain. Their dipoles take the band edge's own slope, in place of the program's estimated offset. A barrier is a plain difference of energies.", "known_error": "This kind missed its check against measurements. The main methods missed five measured migration volumes, all small, by 93% of their mean size on average. Only one was in a host with a gap, germanium, where r²SCAN has the right sign but over twice the size. No saddle's anisotropy was checked. A migration volume can depend on the supercell's size, mostly in oxides and Ge. In r²SCAN a larger supercell changed 13 of 77 migration volumes by over 10% and 0.5 Å³, with a median of 19% among those. Ten of them were among the 32 in oxides, and two among the five in Ge.", "definitions": "Strain and stress are positive in tension. The conventional cell's a lies along x and its b in the plane of x and y, and tensors are listed as xx, yy, zz, yz, xz and xy. The elastic dipole is minus the formation energy's slope in the strain, with the atoms' chemical potentials fixed. The relaxation volume is that energy's slope in the pressure, where 1 Å³ is 6.24 meV/GPa. It's the crystal's change of volume at a fixed number of sites. An atom's listed neighbours are only its nearest, and may leave out bonds that are over about a tenth longer. A charged defect's values depend on where its electrons go, and have the Fermi level tied to the valence band's top unless they name the conduction band. Where a strain splits either edge, dipoles and slopes take its mean. The barrier is the saddle's energy over the lowest form's, which needn't lie beside it, and leaves out the defect's formation. The migration dipole is the saddle's less the mean over the lowest form's orientations, and a positive migration volume means that pressure raises the barrier. Under biaxial strain the crystal is a film on the named plane with a free face, and under uniaxial stress a bar along the named direction with free sides, both by linear elasticity.", "notes": ["Another form lay within 0.15 eV of the lowest, and could fall below it under strain.", "This charge needn't be the stable one at a given Fermi level.", "The series changes the barrier by more than the margin at which the search met another path's top. No such rival was strained, so at the larger strains this needn't be the barrier to travel.", "Without strain, one such path runs only along one line, or any equivalent one, and the search found none as low that spreads further.", "At a biaxial strain of -2% in r²SCAN, the saddle may have changed its form, as an atom moved 0.48 Å."], "host_crystal": {"space_group": "C2/m", "a_b_c_Å": {"r²SCAN": [11.809, 2.91, 5.621], "HSE06": [11.802, 2.908, 5.615], "PBEsol": [11.814, 2.919, 5.635]}, "β_in_r²SCAN_degrees": 104.1, "volume_per_atom_Å3": {"r²SCAN": 9.37, "HSE06": 9.35, "PBEsol": 9.42}, "bulk_modulus_GPa": {"r²SCAN": 203, "HSE06": 203, "PBEsol": 190}, "elastic_constants_in_r²SCAN_GPa": {"C11": 298, "C12": 123, "C13": 147, "C15": -30, "C22": 428, "C23": 71, "C25": 16, "C33": 444, "C35": 17, "C44": 83, "C46": 23, "C55": 113, "C66": 133}, "band_gap_eV": {"r²SCAN": 5.57, "HSE06": 6.6, "PBEsol": 4.55}, "gap_under_pressure_meV_per_GPa": {"r²SCAN": 44.9, "HSE06": 45.4, "PBEsol": 44.9}}, "lowest_form": {"charge": 2, "net_spin_μB": 0, "structure_in_r²SCAN": {"point_group_within_0.1_Å": "m", "in_words": "One Pt lies between the sites, with 4 O at 1.97 to 2.14 Å, 1 Al at 2.34 Å and 3 Al at 2.60 to 2.70 Å. One Al lies between the sites, with 3 O at 1.73 to 1.79 Å, 1 O at 1.95 Å and 1 Pt at 2.34 Å. A site of Al, which in the perfect crystal has 6 neighbours at a mean 1.93 Å, is empty, with 4 O at 1.99 to 2.17 Å and 2 O at 2.40 Å from its middle. The host's other largest moves are O by 0.56 Å, O by 0.56 Å and O by 0.52 Å.", "nearest_atoms_Å": ["Al -0.77 0.00 0.86", "Pt 0.70 0.00 -0.96", "O -2.07 0.00 -0.28", "O -0.15 -1.53 1.53", "O -0.15 1.54 1.53", "O -2.09 0.01 2.29", "O 0.58 -1.95 -1.20", "O 0.58 1.95 -1.21", "O 1.98 0.00 0.64", "O -0.61 -0.01 -2.65", "Al 0.05 -1.64 -2.87", "Al 0.05 1.63 -2.87", "Al 3.38 0.01 -0.56"]}, "Bader_charges_and_volumes_in_r²SCAN": "Pt +0.59 e and 15.5 Å³; Al +2.55 e and 3.2 Å³; the perfect host's Al +2.59 e and 3.3 Å³; the perfect host's O -1.73 e and 13.4 Å³", "elastic_dipole_eV": {"r²SCAN": [26.6, 35.2, 31.8, 0.0, -2.3, 0.0], "HSE06": [27.2, 35.1, 31.8, 0.0, -1.7, 0.0], "PBEsol": [23.3, 32.4, 30.9, 0.0, -2.4, 0.0]}, "relaxation_volume_Å3": {"r²SCAN": 24.1, "HSE06": 24.3, "PBEsol": 23.4}, "relaxation_volume_with_the_Fermi_level_at_the_conduction_band_Å3": {"r²SCAN": 38.4, "HSE06": 38.8, "PBEsol": 37.8}}, "saddle": {"charge": 2, "net_spin_μB": 0, "structure_in_r²SCAN": {"point_group_within_0.1_Å": "1", "in_words": "One Pt lies between the sites, with 3 O at 1.91 to 1.99 Å and 2 Al at 2.55 to 2.58 Å. One Al lies between the sites, with 4 O at 1.74 to 1.82 Å and 1 Al at 2.44 Å. A site of Al, which in the perfect crystal has 4 neighbours at a mean 1.76 Å, is empty, with 3 O at 1.77 to 1.92 Å and 1 O at 2.10 Å from its middle. The host's other largest moves are Al by 0.40 Å, O by 0.39 Å, O by 0.33 Å and Al by 0.31 Å.", "nearest_atoms_Å": ["Al -1.25 -0.10 0.27", "Pt 1.28 0.24 0.13", "O -1.15 1.36 -0.68", "O -1.05 -1.56 -0.65", "O 0.04 -0.18 1.52", "O -3.06 -0.15 0.16", "O 1.57 -0.06 -1.76", "O 2.95 1.31 0.04", "Al -3.00 -0.15 1.96", "Al 3.40 -0.21 -1.26"]}, "Bader_charges_and_volumes_in_r²SCAN": "Pt +0.61 e and 16.8 Å³; Al +2.57 e and 3.1 Å³", "elastic_dipole_eV": {"r²SCAN": [36.4, 14.7, 29.9, -0.6, -10.6, -2.1], "HSE06": [36.5, 14.5, 28.9, -0.4, -10.0, -1.6], "PBEsol": [32.3, 13.3, 28.7, -0.6, -9.2, -1.6]}, "relaxation_volume_Å3": {"r²SCAN": 21.8, "HSE06": 21.6, "PBEsol": 21.2}, "relaxation_volume_with_the_Fermi_level_at_the_conduction_band_Å3": {"r²SCAN": 36.2, "HSE06": 36.2, "PBEsol": 35.6}}, "hop": {"largest_moves_between_its_ends": "Pt by (-0.5, -0.6, -0.7) Å", "barrier_eV": {"r²SCAN": 1.11, "HSE06": 1.12, "PBEsol": 0.96}, "migration_dipole_eV": {"r²SCAN": [9.8, -20.5, -1.9, -0.6, -8.3, -2.1], "HSE06": [9.3, -20.6, -2.9, -0.4, -8.3, -1.6], "PBEsol": [9.1, -19.1, -2.2, -0.6, -6.7, -1.6]}, "migration_volume_Å3": {"r²SCAN": -2.3, "HSE06": -2.6, "PBEsol": -2.2}, "slopes_of_the_barrier": {"meV_per_%_of_biaxial_strain": {"(0 0 1)": {"r²SCAN": 115, "HSE06": 114, "PBEsol": 106}}, "meV_per_%_of_strain_under_uniaxial_stress": {"[1 0 0]": {"r²SCAN": -125, "HSE06": -125, "PBEsol": -118}}}, "classical_rates_with_an_assumed_prefactor_of_1e13_per_s": {"at_400_°C": {"log10_of_hops_per_s": {"r²SCAN": 4.7, "HSE06": 4.6, "PBEsol": 5.8}, "factor_at_1_GPa_of_pressure": {"r²SCAN": 1.3, "HSE06": 1.3, "PBEsol": 1.3}, "range_of_the_methods_in_decades": 1.2}}}, "agreement_of_the_methods": "Each of the defect's volumes and slopes has 3 methods. Of the 7 that aren't close to zero, they agree on every sign, and their range is a median 3% of the largest size.", "series_in_r²SCAN": {"hydrostatic_pressure": {"volume_change_%": [-1.5, 0.0, 1.5], "pressure_GPa": [3.14, 0.0, -2.97], "lowest_form": {"mean_distance_from_Pt_to_its_4_nearest_O_Å": [2.03, 2.03, 2.031]}, "saddle": {"mean_distance_from_Pt_to_its_3_nearest_O_Å": [1.937, 1.944, 1.951]}, "barrier_eV": [1.073, 1.112, 1.16]}, "biaxial_strain_on_(0 0 1)": {"strain_%": [-2.0, -1.0, 0.0, 1.0, 2.0], "stress_GPa": [-8.51, -4.3, 0.0, 4.27, 8.45], "volume_change_per_unit_strain": 1.5, "lowest_form": {"mean_distance_from_Pt_to_its_4_nearest_O_Å": [2.028, 2.029, 2.03, 2.031, 2.033]}, "saddle": {"mean_distance_from_Pt_to_its_3_nearest_O_Å": [1.949, 1.939, 1.944, 1.952, 1.961]}, "barrier_eV": [0.818, 0.999, 1.112, 1.236, 1.381]}, "uniaxial_stress_along_[1 0 0]": {"strain_%": [-1.0, 0.0, 1.0], "stress_GPa": [-2.09, 0.0, 2.14], "volume_change_per_unit_strain": 0.45, "lowest_form": {"mean_distance_from_Pt_to_its_4_nearest_O_Å": [2.032, 2.03, 2.028]}, "saddle": {"mean_distance_from_Pt_to_its_3_nearest_O_Å": [1.943, 1.944, 1.945]}, "barrier_eV": [1.245, 1.112, 0.996]}}, "run_times": ["r²SCAN relaxation and search for lower states of the perfect supercell, in the DFT code (190 atoms): 121 s on 8 vCPUs (AMD EPYC).", "r²SCAN relaxation and search for lower states, in the DFT code (191 atoms): 286 s on 8 vCPUs (AMD EPYC 9755).", "r²SCAN relaxations and searches for lower states under strain of the perfect supercell, in the DFT code, 3 runs (190 atoms): 175 to 450 s each on 8 vCPUs (AMD EPYC).", "r²SCAN relaxations and searches for lower states under strain, in the DFT code (191 atoms): 2,004 s on 8 vCPUs (AMD EPYC 9755).", "r²SCAN saddle search and search for lower states, in the DFT code (191 atoms): 1,090 s on 8 vCPUs (AMD EPYC 9755).", "r²SCAN saddle searches and searches for lower states under strain, in the DFT code (191 atoms): 4,437 s on 8 vCPUs (AMD EPYC 9755).", "HSE06 relaxation and search for lower states of the perfect supercell, in the DFT code (190 atoms): 25 s on one H200.", "HSE06 relaxation and search for lower states, in the DFT code (191 atoms): 33 s on one H100.", "HSE06 saddle search and search for lower states, in the DFT code (191 atoms): 40 s on one H100.", "PBEsol relaxation and search for lower states of the perfect supercell, in the DFT code (190 atoms): 55 s on 8 vCPUs (AMD EPYC).", "PBEsol relaxation and search for lower states, in the DFT code (191 atoms): 122 s on 8 vCPUs (AMD EPYC 9755).", "PBEsol saddle search and search for lower states, in the DFT code (191 atoms): 263 s on 8 vCPUs (AMD EPYC 9755)."]}